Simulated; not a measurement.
{"formula": "BaCr2S4", "space_group": "Pmmn", "property": "band gap", "method": {"name": "HSE06, without phonons or spin–orbit coupling", "program": "dft", "known_error": "In our tests on 44 magnetic insulators of 3d metals, HSE06 missed the measured gap, mostly an edge of absorption, by 0.7 eV on average, and was usually too wide."}, "notes": ["HSE06 can open a false gap in a magnetic chalcogenide, pnictide or intermetallic compound of V, Cr, Fe, Co or Ni that is really a metal, or make a real gap far too wide: in one of our tests three times the measured one.", "Coordinates of k are in the reciprocal axes of the conventional cell.", "The remaining notes are on the crystal's structure and ground state.", "r²SCAN can choose the wrong magnetic order, or give one to a crystal that really has none."], "caution": "The crystal's structure or ground state is in some doubt; see the notes after the results.", "values": {"band_gap_eV": 2.48, "gap_type": "direct", "valence_top_at": "zone-boundary point k = (0, 0.5, 0)", "conduction_bottom_at": "zone-boundary point k = (0, 0.5, 0)", "least_direct_gap_eV": 2.48}, "structure": {"origin_choice": 2, "cell": {"a": 7.128, "b": 14.455, "c": 6.19}, "sites": [["Ba", "2a", 0.25, 0.25, 0.1391], ["Ba", "2b", 0.25, 0.75, 0.4689], ["Cr", "4c", 0, 0, 0], ["Cr", "4e", 0.25, 0.0019, 0.4971], ["S", "4e", 0.25, 0.0891, 0.826], ["S", "4e", 0.25, 0.5875, 0.1615], ["S", "8g", 0.001, 0.5905, 0.6662]], "relaxed_in": "r²SCAN", "starting_structure": "a guess, made by putting other elements into another crystal's structure, and relaxing or resizing it with learned potentials"}, "ground_state": {"method": "r²SCAN", "program": "dft", "energy_above_hull_meV_per_atom": 0, "band_gap_eV": 1.89, "magnetic_order": "antiferromagnetic", "kind_of_order_is_decided_in_this_method": false}, "notes_on_the_results": {"notes": ["The valence bands are as high at Γ, to within 0.01 eV.", "The remaining notes are on the crystal's structure and ground state.", "The magnetic order is undecided, since the lowest states are too close to rank with confidence.", "The gap depends on the order: in r²SCAN and on the same k-points, another state, with a net moment of 6.0 μB per formula unit, has a gap that is 0.25 eV narrower."]}, "run_times": {"this_property": ["HSE06 single point with band energies (28 atoms, 18 k-points, bands at 12 k-points, spin-polarised): 2.2 min on 32 vCPUs (AMD EPYC)."]}}